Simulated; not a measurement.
{"formula": "Y2Ni4CuGe3", "space_group": "P-4m2", "property": "orbital make-up of the electronic states", "method": {"name": "r²SCAN, with Löwdin's projections of the states", "program": "our DFT code", "known_error": "In our tests on 61 crystals, our DFT code and VASP agreed within 0.05 eV on a centre and 1 point on a share nine times in ten, but another choice of orbitals often changes a share by 10 to 60% of itself, and typically moves a centre by 0.1 eV, or by 0.3 for an early metal's d and 0.7 for a metal's p."}, "notes": ["Our DFT code projects the states on free atoms' orbitals, made orthogonal by Löwdin's method, and our own script averages over energy, so counts and shares are approximate.", "A shell's centre is the mean energy of the middle 80% of its filled states, over all its element's atoms, and its marks are the means around their 10% and 90% points. Its count includes its share of the bonds, so a formally empty shell has one too.", "Energies are from the Fermi level, and states are counted down to −12 eV, or −17 for Y 4d, Ge 4s and Ge 4p. A shell may have gaps between its marks, so its centre is a mean and needn't be a level. Weight in a distant band can pull a mark far out, and the centre too.", "Densities of states are of both spins, and are converged to about 5%, except beside narrow peaks and in dips. Those at the Fermi level are averaged over about 0.1 eV, so beside a steep edge they take in its tail.", "The rest of the states lies in shells that aren't named, such as most elements' outer s, or in no orbital, as between the atoms. Most metals' empty p shells aren't projected on, so their neighbours' counts and shares take in part of that weight.", "The d shell of Y is wide enough to take in part of the neighbours' states, so its weight in the filled states and at the Fermi level can be too high."], "structure": {"cell": {"a": 4.03, "c": 9.563}, "sites": [["Y", "2g", 0, 0.5, 0.2534], ["Ni", "1a", 0, 0, 0], ["Ni", "1b", 0.5, 0.5, 0], ["Ni", "2g", 0, 0.5, 0.6274], ["Cu", "1c", 0.5, 0.5, 0.5], ["Ge", "1d", 0, 0, 0.5], ["Ge", "2g", 0, 0.5, 0.8687]], "relaxed_in": "r²SCAN", "starting_structure": "a calculated one from the Alexandria database"}, "values": {"filled_shells": {"Y 4d": {"electrons_per_atom": 2.1, "centre_eV": -2.7, "lower_mark_eV": -7.7, "upper_mark_eV": -0.3}, "Ni 3d": {"electrons_per_atom": 8.9, "centre_eV": -2.02, "lower_mark_eV": -3.5, "upper_mark_eV": -0.9}, "Cu 3d": {"electrons_per_atom": 9.7, "centre_eV": -3.1, "lower_mark_eV": -4.0, "upper_mark_eV": -1.4}, "Ge 4s": {"electrons_per_atom": 1.4, "centre_eV": -9.26, "lower_mark_eV": -10.4, "upper_mark_eV": -5.0}, "Ge 4p": {"electrons_per_atom": 3.2, "centre_eV": -3.43, "lower_mark_eV": -5.4, "upper_mark_eV": -0.7}}, "states_at_the_fermi_level_per_eV_per_atom": 0.64, "mean_states_per_eV_per_atom_in_ranges_from_the_fermi_level": {"−1.5 to 0 eV": 0.94, "−0.3 to 0 eV": 0.75, "0 to 0.3 eV": 0.54, "0 to 1.5 eV": 0.42}, "shares_at_the_fermi_level_percent": {"Ni 3d": 43, "Y 4d": 22, "Ge 4p": 22, "Cu 3d": 3, "Ge 4s": 2, "the rest": 9}, "states_at_the_fermi_level_per_eV_per_atom_of_its_element": {"Y 4d": 0.71, "Ni 3d": 0.68, "Cu 3d": 0.19, "Ge 4s": 0.038, "Ge 4p": 0.46}}, "ground_state": {"method": "r²SCAN", "program": "our DFT code", "energy_above_hull_meV_per_atom": 6, "magnetic_order": "none"}, "notes_on_the_results": {"notes": ["Within 1.5 eV of the Fermi level the density of states, per eV and atom and averaged over about 0.1 eV, is highest (2.55) at the lower end of that range. Within 1.5 eV of the Fermi level it is lowest (0.34) at the upper end of that range."]}, "run_times": {"this_property": ["Our DFT code, r²SCAN single point with density of states (10 atoms, 324 k-points, 1,792-point k-mesh for the density of states): 32 s on 16 vCPUs (AMD EPYC)."]}}